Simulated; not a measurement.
{"formula": "Y4MnSn8", "space_group": "Pmm2", "property": "Mössbauer parameters", "of": {"nucleus": "119Sn"}, "method": {"name": "r²SCAN", "program": "dft", "known_error": "In our tests its isomer shifts missed 27 measured ones by 0.12 mm/s on average, and its splittings were typically a quarter off, and too large for tin(II)."}, "notes": ["The parameters are for atoms at rest. Velocities are for the γ ray of 23.87 keV. The splitting has the sign of eQVzz, for the excited level's tabulated quadrupole moment Q of −132 mb (Stone, IAEA, INDC(NDS)-0833, 2021). A site's number counts its element's sites in the structure's order.", "The hyperfine field rests on the calculated magnetic order, leaves out its orbital and dipolar parts, and isn't given as a value. At Sb in Pd₂MnSb it was 15% too large (Phys. Rev. C 13, OSTI 7362589).", "The isomer shift is against CaSnO₃ or SnO₂, from the density at the nucleus by a straight line that is fitted to the measured shifts of 27 sites. How well it ranks similar crystals hasn't been tested.", "Spin–orbit coupling is left out, which can move the gradients at and beside Sn. In our tests it moved some heavy elements' by next to nothing, and Bi's in Bi₂Se₃ by over half.", "The gradients are those of the magnetic state, whose order, uneven filling of the orbitals or slight distortion can give a site a gradient or an asymmetry that the structure's symmetry forbids.", "Where the asymmetry is near 1, the signs and Vzz's axis say little.", "The remaining notes are on the crystal's structure and ground state.", "r²SCAN can give a metal moments that are too large, or that the real one lacks, and can choose the wrong order."], "values": {"sites": {"Sn1": {"isomer_shift_mm_per_s": 2.19, "quadrupole_splitting_mm_per_s": 1.16, "Vzz_1e21_V_per_m2": -13.9, "asymmetry": 0.03, "Vzz_axis": "along c", "contact_hyperfine_field_T": null}, "Sn2": {"isomer_shift_mm_per_s": 1.79, "quadrupole_splitting_mm_per_s": -0.57, "Vzz_1e21_V_per_m2": 6.57, "asymmetry": 0.58, "Vzz_axis": "along b", "contact_hyperfine_field_T": null}, "Sn3": {"isomer_shift_mm_per_s": 2.29, "quadrupole_splitting_mm_per_s": 2.08, "Vzz_1e21_V_per_m2": 21.7, "asymmetry": 0.99, "contact_hyperfine_field_T": null}, "Sn4": {"isomer_shift_mm_per_s": 2.05, "quadrupole_splitting_mm_per_s": -1.82, "Vzz_1e21_V_per_m2": 21.0, "asymmetry": 0.54, "Vzz_axis": "along a", "contact_hyperfine_field_T": null}, "Sn5": {"isomer_shift_mm_per_s": 2.18, "quadrupole_splitting_mm_per_s": -1.74, "Vzz_1e21_V_per_m2": 19.0, "asymmetry": 0.8, "Vzz_axis": "along c", "contact_hyperfine_field_T": null}, "Sn6": {"isomer_shift_mm_per_s": 2.01, "quadrupole_splitting_mm_per_s": -1.69, "Vzz_1e21_V_per_m2": 18.5, "asymmetry": 0.79, "Vzz_axis": "along b", "contact_hyperfine_field_T": null}, "Sn7": {"isomer_shift_mm_per_s": 2.13, "quadrupole_splitting_mm_per_s": -1.47, "Vzz_1e21_V_per_m2": 15.8, "asymmetry": 0.89, "Vzz_axis": "along c", "contact_hyperfine_field_T": null}, "Sn8": {"isomer_shift_mm_per_s": 2.2, "quadrupole_splitting_mm_per_s": 1.27, "Vzz_1e21_V_per_m2": -15.3, "asymmetry": 0.07, "Vzz_axis": "along c", "contact_hyperfine_field_T": null}}, "mean_isomer_shift_mm_per_s": 2.1}, "structure": {"cell": {"a": 4.443, "b": 4.348, "c": 17.315}, "sites": [["Y", "1a", 0, 0, 0], ["Y", "1b", 0, 0.5, 0.1972], ["Y", "1c", 0.5, 0, 0.4838], ["Y", "1d", 0.5, 0.5, 0.6993], ["Mn", "1a", 0, 0, 0.7749], ["Sn", "1a", 0, 0, 0.3426], ["Sn", "1a", 0, 0, 0.6267], ["Sn", "1b", 0, 0.5, 0.5136], ["Sn", "1b", 0, 0.5, 0.8646], ["Sn", "1c", 0.5, 0, 0.1604], ["Sn", "1c", 0.5, 0, 0.8604], ["Sn", "1d", 0.5, 0.5, 0.0452], ["Sn", "1d", 0.5, 0.5, 0.337]], "relaxed_in": "r²SCAN", "starting_structure": "a guess, made by putting other elements into a known structure and scaling its cell"}, "ground_state": {"method": "r²SCAN", "program": "dft", "energy_above_hull_meV_per_atom": 41, "magnetic_order": "antiferromagnetic"}, "notes_on_the_results": {"notes": ["At Sn1 the calculation gives a contact hyperfine field of size 3.3 T.", "At Sn2 the calculation gives a contact hyperfine field of size 5.4 T.", "At Sn3 the asymmetry is so near 1 that the quadrupole splitting and Vzz have no sign.", "At Sn3 the calculation gives a contact hyperfine field of size 5.6 T.", "At Sn4 the calculation gives a contact hyperfine field of size 15.8 T.", "At Sn5 the calculation gives a contact hyperfine field of zero.", "At Sn6 the calculation gives a contact hyperfine field of zero.", "At Sn7 the calculation gives a contact hyperfine field of zero.", "At Sn8, a coarser mesh of k-points changes the quadrupole splitting by 0.06 mm/s.", "At Sn8 the calculation gives a contact hyperfine field of zero.", "By Löwdin's projections, Sn3's valence shell holds 1.45 s and 2.72 p electrons, of which the p orbital along the axis of Vzz holds 1.11 electrons, and the two across it 0.81 each on average; Sn4's valence shell holds 1.44 s and 2.92 p electrons, of which the p orbital along the axis of Vzz holds 0.80 electrons, and the two across it 1.06 each on average; Sn5's valence shell holds 1.43 s and 2.79 p electrons, of which the p orbital along the axis of Vzz holds 0.78 electrons, and the two across it 1.00 each on average. These counts move charge from anions to cations, so they compare only between sites with like neighbours, and to about 0.03 electron. In our tests such counts followed large changes of a gradient, but not always those of about 10%. In a few test crystals an s electron was worth about +3.6 mm/s of shift, and a p electron −0.4."]}, "run_times": {"this_property": ["r²SCAN single point with electric field gradients, 2 runs (26 atoms, spin-polarised): 87 s (80 k-points) and 2.3 min (144 k-points) on 16 vCPUs (AMD EPYC).", "r²SCAN single point (26 atoms, 128 k-points, spin-polarised): 2.5 min on 16 vCPUs (Intel Xeon).", "Together these used 1.7 vCPU-hours."]}}